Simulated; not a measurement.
{"formula": "YMgRh4In2", "space_group": "P4/mmm", "property": "orbital make-up of the electronic states", "method": {"name": "r²SCAN, with Löwdin's projections of the states", "program": "our DFT code", "known_error": "In our tests on 61 crystals, our DFT code and VASP agreed within 0.05 eV on a centre and 1 point on a share nine times in ten, but another choice of orbitals often changes a share by 10 to 60% of itself, and typically moves a centre by 0.1 eV, or by 0.3 for an early metal's d and 0.7 for a metal's p."}, "notes": ["Our DFT code projects the states on free atoms' orbitals, made orthogonal by Löwdin's method, and our own script averages over energy, so counts and shares are approximate.", "A shell's centre is the mean energy of the middle 80% of its filled states, over all its element's atoms, and its marks are the means around their 10% and 90% points. Its count includes its share of the bonds, so a formally empty shell has one too.", "Energies are from the Fermi level, and states are counted down to −12 eV, or −17 for Y 4d, In 5s and In 5p. A shell may have gaps between its marks, so its centre is a mean and needn't be a level. Weight in a distant band can pull a mark far out, and the centre too.", "Densities of states are of both spins, and are converged to about 5%, except beside narrow peaks and in dips. Those at the Fermi level are averaged over about 0.1 eV, so beside a steep edge they take in its tail.", "The rest of the states lies in shells that aren't named, such as most elements' outer s, or in no orbital, as between the atoms. Most metals' empty p shells aren't projected on, so their neighbours' counts and shares take in part of that weight.", "The d shell of Y is wide enough to take in part of the neighbours' states, so its weight in the filled states and at the Fermi level can be too high.", "These states are calculated without spin–orbit coupling, which would split In 5p."], "structure": {"cell": {"a": 4.551, "c": 6.475}, "sites": [["Y", "1a", 0, 0, 0], ["Mg", "1d", 0.5, 0.5, 0.5], ["Rh", "4i", 0, 0.5, 0.2624], ["In", "1b", 0, 0, 0.5], ["In", "1c", 0.5, 0.5, 0]], "relaxed_in": "r²SCAN", "starting_structure": "a calculated one from the Open Quantum Materials Database"}, "values": {"filled_shells": {"Y 4d": {"electrons_per_atom": 2.1, "centre_eV": -2.81, "lower_mark_eV": -5.9, "upper_mark_eV": -0.8}, "Rh 4d": {"electrons_per_atom": 8.5, "centre_eV": -2.11, "lower_mark_eV": -3.6, "upper_mark_eV": -1.0}, "In 5s": {"electrons_per_atom": 1.1, "centre_eV": -6.3, "lower_mark_eV": -7.6, "upper_mark_eV": -2.2}, "In 5p": {"electrons_per_atom": 2.2, "centre_eV": -3.14, "lower_mark_eV": -4.9, "upper_mark_eV": -0.9}}, "states_at_the_fermi_level_per_eV_per_atom": 0.23, "mean_states_per_eV_per_atom_in_ranges_from_the_fermi_level": {"−1.5 to 0 eV": 1.02, "−0.3 to 0 eV": 0.33, "0 to 0.3 eV": 0.16, "0 to 1.5 eV": 0.38}, "shares_at_the_fermi_level_percent": {"Rh 4d": 54, "In 5p": 22, "Y 4d": 10, "In 5s": 4, "the rest": 10}, "states_at_the_fermi_level_per_eV_per_atom_of_its_element": {"Y 4d": 0.19, "Rh 4d": 0.24, "In 5s": 0.034, "In 5p": 0.2}}, "ground_state": {"method": "r²SCAN", "program": "our DFT code", "energy_above_hull_meV_per_atom": 0, "magnetic_order": "none"}, "notes_on_the_results": {"notes": ["Within 1.5 eV of the Fermi level the density of states, per eV and atom and averaged over about 0.1 eV, is highest (2.12) at −1.45 eV. Within 1.5 eV of the Fermi level it is lowest (0.15) at +0.20 eV."]}, "run_times": {"this_property": ["Our DFT code, r²SCAN single point with density of states (8 atoms, 384 k-points, 2,250-point k-mesh for the density of states): 11 s on 16 vCPUs (AMD EPYC)."]}}